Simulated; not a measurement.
{"formula": "Sc2GeO5", "space_group": "C2/c", "property": "dielectric response", "method": {"name": "r²SCAN perturbation theory, at 0 K", "program": "dft", "known_error": "In our tests against measurements, in r²SCAN, electronic permittivities under 5, in transition metals' compounds, were typically 10% off (4 crystals), and static ones under 20 were 4% off (85, mostly measured at room temperature)."}, "notes": ["The indices and the reflectance, at normal incidence, hold well below the gap and above the vibrations, and the polarisability is by Clausius and Mossotti's relation. A single permittivity is a mean over directions, and the single index and the reflectance follow from the mean electronic permittivity. The principal indices are listed lowest first, and the birefringence is their spread.", "Tensors have x along a and y in the plane of a and b, and a Born tensor is that of the atom at its site's listed position, with a row for each direction of the field. An element's sites are numbered in the structure's order.", "The listed frequencies are harmonic, at Γ and transverse, with each degenerate set given once. Stability away from Γ wasn't calculated.", "The remaining notes are on the crystal's structure and ground state.", "The gap in r²SCAN is typically 20 to 30% too narrow, by our tests."], "caution": "The crystal's structure or ground state is in some doubt; see the notes after the results.", "structure": {"cell": {"a": 10.918, "b": 10.491, "c": 10.654, "beta": 93.48}, "sites": [["Sc", "8f", 0.0113, 0.1405, 0.4299], ["Sc", "8f", 0.1548, 0.3512, 0.9382], ["Sc", "8f", 0.1767, 0.3152, 0.2454], ["Ge", "4e", 0, 0.8563, 0.25], ["Ge", "8f", 0.1674, 0.3938, 0.544], ["O", "4e", 0, 0.2369, 0.25], ["O", "8f", 0.0128, 0.0482, 0.6149], ["O", "8f", 0.0319, 0.3065, 0.5465], ["O", "8f", 0.1366, 0.2305, 0.7805], ["O", "8f", 0.1536, 0.4557, 0.1135], ["O", "8f", 0.1663, 0.2025, 0.0749], ["O", "8f", 0.1761, 0.4536, 0.3881], ["O", "8f", 0.1971, 0.1775, 0.3962]], "relaxed_in": "r²SCAN", "starting_structure": "a calculated one from the Materials Project"}, "values": {"static_permittivity": 11.3, "electronic_permittivity": 3.67, "ionic_permittivity": 7.6, "refractive_index": 1.92, "principal_refractive_indices": [1.905, 1.921, 1.925], "birefringence": 0.02, "reflectance_below_the_gap": 0.099, "electronic_polarisability_Å3_per_formula_unit": 11.4, "static_permittivity_tensor": [[10.2, 0, -0.4], [0, 10.6, 0], [-0.4, 0, 13.0]], "electronic_permittivity_tensor": [[3.69, 0, -0.01], [0, 3.7, 0], [-0.01, 0, 3.63]], "born_charges_e": [{"site": "Sc1", "mean": 3.77, "tensor": [[3.81, -0.03, -0.14], [-0.21, 3.98, -0.07], [-0.07, -0.12, 3.53]]}, {"site": "Sc2", "mean": 3.64, "tensor": [[3.84, 0.02, -0.15], [-0.23, 3.82, 0.38], [-0.31, 0.2, 3.27]]}, {"site": "Sc3", "mean": 3.83, "tensor": [[3.62, 0.07, -0.15], [0.18, 3.45, -0.24], [-0.17, -0.07, 4.42]]}, {"site": "Ge1", "mean": 3.73, "tensor": [[3.6, 0, 0.16], [0, 3.41, 0], [0.33, 0, 4.17]]}, {"site": "Ge2", "mean": 3.56, "tensor": [[3.58, 0.07, 0.22], [-0.04, 3.96, 0.01], [0.29, -0.03, 3.13]]}, {"site": "O1", "mean": -2.44, "tensor": [[-3.0, 0, 0.1], [0, -1.64, 0], [0.11, 0, -2.68]]}, {"site": "O2", "mean": -2.2, "tensor": [[-1.17, 0.02, 0.11], [-0.07, -2.81, -0.34], [0.06, -0.4, -2.62]]}, {"site": "O3", "mean": -2.17, "tensor": [[-2.87, -0.32, 0.03], [-0.46, -2.11, -0.29], [0.05, -0.22, -1.53]]}, {"site": "O4", "mean": -2.17, "tensor": [[-2.75, -0.25, -0.1], [-0.35, -1.71, -0.52], [-0.1, -0.53, -2.04]]}, {"site": "O5", "mean": -2.15, "tensor": [[-1.14, -0.05, 0.01], [0.01, -2.87, 0.55], [-0.01, 0.66, -2.44]]}, {"site": "O6", "mean": -2.44, "tensor": [[-3.29, -0.06, 0.09], [-0.04, -1.94, -0.05], [0.18, 0, -2.1]]}, {"site": "O7", "mean": -2.13, "tensor": [[-1.15, 0.02, 0.14], [0.11, -2.73, -0.47], [0.14, -0.58, -2.5]]}, {"site": "O8", "mean": -2.19, "tensor": [[-2.78, 0.22, -0.18], [0.41, -1.92, 0.52], [-0.28, 0.48, -1.87]]}], "infrared_active_frequencies_cm-1": [99, 106, 134, 152, 154, 158, 173, 176, 182, 191, 191, 200, 201, 204, 220, 229, 230, 233, 245, 253, 263, 270, 292, 293, 296, 297, 319, 321, 326, 336, 342, 346, 348, 364, 365, 376, 380, 386, 387, 396, 400, 409, 414, 419, 435, 436, 455, 466, 476, 487, 501, 511, 524, 549, 556, 601, 611, 668, 691, 708, 741, 748, 766, 791, 799, 807, 819, 835, 846], "permittivity_that_each_adds": [0.01, 0.0, 0.01, 0.01, 0.01, 0.01, 0.1, 0.07, 0.01, 0.07, 0.0, 0.05, 0.0, 0.36, 0.01, 0.06, 0.35, 0.27, 0.14, 0.07, 0.0, 0.01, 0.12, 0.02, 0.61, 0.0, 0.42, 0.03, 0.12, 0.3, 0.04, 0.34, 0.0, 0.16, 0.0, 0.27, 0.0, 0.38, 0.26, 0.01, 0.0, 0.48, 0.47, 0.02, 0.29, 0.01, 0.28, 0.0, 0.07, 0.13, 0.06, 0.0, 0.21, 0.0, 0.23, 0.01, 0.17, 0.1, 0.04, 0.08, 0.01, 0.04, 0.09, 0.02, 0.08, 0.0, 0.0, 0.01, 0.01], "other_optical_frequencies_cm-1": [117, 125, 133, 136, 140, 158, 162, 168, 172, 181, 181, 191, 195, 208, 210, 214, 224, 228, 240, 246, 252, 253, 256, 276, 285, 287, 294, 310, 316, 323, 325, 339, 348, 355, 360, 362, 375, 375, 380, 387, 391, 397, 408, 416, 424, 424, 425, 436, 443, 452, 455, 457, 467, 489, 490, 535, 548, 569, 634, 636, 669, 696, 742, 752, 775, 780, 788, 798, 806, 816, 836, 848], "highest_polar_longitudinal_frequency_cm-1": 871}, "ground_state": {"method": "r²SCAN", "program": "dft", "energy_above_hull_meV_per_atom": 0, "magnetic_order": "none"}, "notes_on_the_results": {"notes": ["Of the 7.60 that the ions add to the mean permittivity, 0.61 comes from the vibration at 296 cm⁻¹ (kinetic energy 78% O and 16% Sc). The lowest vibration that adds 0.1 or more is at 173 cm⁻¹ (60% Sc and 36% O), and adds 0.10. The polar vibrations' mean frequency, weighted by what each adds and taken over inverse squares, is 318 cm⁻¹.", "The lowest optical vibration's kinetic energy is 40% Ge, 34% O and 26% Sc, and the highest one's 92% O.", "The structure's symmetry forbids piezoelectricity.", "The remaining notes are on the crystal's structure and ground state.", "Learned potentials relaxed some other structures of this formula and put them higher, and DFT didn't calculate them, so one may still be lower."]}, "run_times": {"this_property": ["r²SCAN DFPT Γ-point phonons, permittivity and Born charges with their ground state (48 atoms, 18 k-points, 32-point k-mesh for the field's response in a reduced basis): 87 min on 16 vCPUs (AMD EPYC)."]}}